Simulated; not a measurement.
{"formula": "Ge2SiS6", "space_group": "Ibam", "property": "electric field gradients and quadrupole couplings", "method": {"name": "r²SCAN", "program": "dft", "known_error": "In our tests on 74 crystals, 83 quadrupole couplings of various elements lay typically 10% from the measured ones, and within 25% four times in five, though small ones can be far off."}, "notes": ["The gradients are for atoms at rest. Vzz is the tensor's principal value of largest size. A coupling is the size of eQVzz/h, for the isotope's tabulated quadrupole moment Q (Stone, IAEA, INDC(NDS)-0833, 2021). A site's number counts its element's sites in the structure's order.", "The remaining notes are on the crystal's structure and ground state.", "The gap in r²SCAN is typically 20 to 30% too narrow, by our tests."], "caution": "Some of these results are doubtful; see the notes after them.", "structure": {"cell": {"a": 5.983, "b": 12.701, "c": 11.409}, "sites": [["Ge", "8j", 0.0899, 0.1688, 0], ["Si", "4a", 0, 0, 0.25], ["S", "8j", 0.2175, 0.3344, 0], ["S", "16k", 0.2416, 0.0902, 0.1565]], "relaxed_in": "r²SCAN", "starting_structure": "a calculated one from the Alexandria database"}, "values": {"sites": {"Ge": {"Vzz_1e21_V_per_m2": 1.19, "asymmetry": 0.85, "isotope": "73Ge", "quadrupole_coupling_size_MHz": 5.63, "highest_NQR_line_MHz": 0.882}, "Si": {"Vzz_1e21_V_per_m2": -0.95, "asymmetry": 0.24}, "S1": {"Vzz_1e21_V_per_m2": -20.2, "asymmetry": 0.61, "Vzz_axis": "along c", "isotope": "33S", "quadrupole_coupling_size_MHz": 33.9, "highest_NQR_line_MHz": 18.0}, "S2": {"Vzz_1e21_V_per_m2": -16.4, "asymmetry": 0.79, "Vzz_axis": "at 88° to its shortest bond (to Si)", "isotope": "33S", "quadrupole_coupling_size_MHz": 27.6, "highest_NQR_line_MHz": 15.1}}}, "ground_state": {"method": "r²SCAN", "program": "dft", "energy_above_hull_meV_per_atom": 52, "magnetic_order": "none"}, "notes_on_the_results": {"notes": ["By Löwdin's projections, S1's p orbital along the axis of Vzz holds 1.83 electrons, and the two across it 1.33 each on average; S2's p orbital along the axis of Vzz holds 1.80 electrons, and the two across it 1.37 each on average. These counts move charge from anions to cations, so they compare only between sites with like neighbours, and to about 0.03 electron. In our tests such counts followed large changes of a gradient, but not always those of about 10%.", "Where the asymmetry is near 1, Vzz's sign and axis say little.", "The remaining notes are on the crystal's structure and ground state.", "The crystal's relaxation began in space group C2/c with 18 atoms in the primitive cell, and ended within 0.03 Å of the higher symmetry of space group Ibam."]}, "run_times": {"this_property": ["r²SCAN single point with electric field gradients (18 atoms, 90 k-points): 12 s on 16 vCPUs (AMD EPYC).", "r²SCAN single point (18 atoms, 90 k-points): 13 s on 16 vCPUs (AMD EPYC).", "Together these used 6.7 vCPU-minutes."]}}